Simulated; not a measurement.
{"formula": "CoNiSi4", "space_group": "P4/mmm", "property": "dilute substitutional solute", "of": {"solute": "As"}, "method": {"name": "r²SCAN supercell, relaxed in a fixed cell and corrected for its strain", "program": "dft", "known_error": "In pure non-magnetic metals, plain r²SCAN missed 22 measured heats of solution by 0.13 eV on average and up to 0.5, 32 changes of volume by 0.6 Å³ and up to 3.8, with transition metals' the worst, and 18 bindings with a vacancy by 0.07 eV and up to 0.2, and all three heats at saturation were 0.3 to 0.7 eV too high; no compound was checked."}, "notes": ["One atom of As took the place of one of Si or Ni or Co in a supercell of 60 atoms that repeats every 10.0 Å, and the atoms were relaxed in the fixed cell. Each of three unlike sites was calculated.", "No site between the atoms was calculated. Each relaxation kept its starting symmetry, so a lower form with less would have been missed. Zero-point motion and the entropy of vibrations are left out."], "caution": "Some of these results are doubtful; see the notes after them.", "values": {"replaces": "Si", "heat_of_solution_from_its_element_eV": 0.75, "chemical_potential_of_the_replaced_atom_for_that_heat_from_its_element_eV": -0.32, "heat_of_solution_at_saturation_eV": 0.92, "change_of_volume_Å3_per_solute_atom": 3.8}, "structure": {"cell": {"a": 3.773, "c": 5.33}, "sites": [["Co", "1a", 0, 0, 0], ["Ni", "1d", 0.5, 0.5, 0.5], ["Si", "4i", 0, 0.5, 0.2458]], "relaxed_in": "r²SCAN", "starting_structure": "an ordered model of a disordered alloy, made by putting other elements into a structure from the Materials Project or the Crystallography Open Database and relaxing it with the learned potential PET-OMat"}, "ground_state": {"method": "r²SCAN", "program": "dft", "energy_above_hull_meV_per_atom": 0, "magnetic_order": "none"}, "notes_on_the_results": {"notes": ["Its heat of solution on Si is 0.75 eV, counted from black As (space group Cmce, not its usual form). That is for the growth of the host that favours the solute most, with a chemical potential, counted from the element at 0 K, of −0.32 eV for Si, in equilibrium with solid CoSi from the Materials Project and solid Ni₂Si from the Materials Project. It would be 2.84 eV on Ni and 3.47 eV on Co, in the growth that favours each. So those differences aren't site preferences. In a growth in which the host is poorest in Si, the As prefers the site of Si to that of Ni by 2.75 eV. In a growth in which the host is poorest in Ni, the As prefers the site of Si to that of Ni by 1.77 eV. In a growth in which the host is poorest in Co, the As prefers the site of Si to that of Ni by 2.01 eV. At saturation the heat on Si is 0.92 eV, with chemical potentials, counted from the elements at 0 K, of −0.06 eV for As and −0.21 eV for Si, in equilibrium with solid CoAs₃ from the Materials Project and solid NiSi from the Materials Project. The higher that is, the less dissolves.", "Relaxing moves the nearest atoms: 2 Co by under 0.01 Å on average; 2 Ni by 0.02 Å outwards on average; 6 Si by 0.06 Å outwards on average. By the cell's stress and the host's bulk modulus, each atom of As would swell the crystal by 3.8 Å³, or 30% of a mean atom's volume. No moment was put on the solute.", "With the As on Co, a check fails. The electrons or holes that it frees crowd the bands of so small a supercell, which can make its energy far too high. That bears on no value, but does on any figure above for that site or pair."]}, "run_times": {"this_property": ["Choice of a supercell: 3 s on 16 vCPUs (AMD EPYC).", "r²SCAN single point, 3 runs (6 atoms, 1,920 k-points): 9 to 15 s each on 4 vCPUs (AMD EPYC), summing to 38 s.", "r²SCAN single point, 6 runs (60 atoms): from 26 s (3×3×3 k-mesh, spin-polarised) to 2.4 min (192 k-points) on 16 vCPUs (AMD EPYC), summing to 6.4 min.", "r²SCAN relaxation in a fixed cell, 6 runs (60 atoms, 3×3×3 k-mesh): from 19 s (6 steps) to 47 s (4 steps) on 16 vCPUs (AMD EPYC), summing to 2.9 min.", "Together these used 2.5 vCPU-hours.", "Its runs, timed or not, include those on the perfect crystal, but not any shared ones behind its elements' energies and its competing phases."]}}